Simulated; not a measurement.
{"formula": "PtGeSi", "space_group": "P2_1/c", "property": "Bader charges", "method": {"name": "r²SCAN, with Bader's analysis of the density", "program": "our DFT code", "known_error": "In our tests on over 100 crystals, our DFT code's and VASP's mean charges of an element differed by 0.01 e in the median, and by about 0.3 e at most, in perchlorates, where our DFT code's match a calculation with all the electrons."}, "notes": ["A Bader charge is not an oxidation state: in a salt it's usually smaller, and in an alloy it also counts how the atoms share the space.", "Our own script averages the atoms' charges, and gives any maximum of the density on a bond between two like atoms of a non-metal or metalloid to those atoms.", "Electrons between the atoms, as in an electride, count as an atom's unless the density has a maximum there.", "The values leave out spin–orbit coupling."], "structure": {"cell": {"a": 6.161, "b": 6.051, "c": 6.183, "beta": 113.25}, "sites": [["Pt", "4e", 0.2196, 0.0078, 0.2034], ["Ge", "4e", 0.3523, 0.6176, 0.1342], ["Si", "4e", 0.1565, 0.1293, 0.8152]], "relaxed_in": "r²SCAN", "starting_structure": "a calculated one from the Alexandria database"}, "values": {"mean_charges_e": {"Pt": -1.4, "Ge": 0.37, "Si": 1.03}, "mean_basin_volumes_Å3": {"Pt": 22.7, "Ge": 17.1, "Si": 13.1}}, "ground_state": {"method": "r²SCAN", "program": "our DFT code", "energy_above_hull_meV_per_atom": 92, "magnetic_order": "none"}, "run_times": {"this_property": ["Our DFT code, r²SCAN single point with Bader charges (12 atoms, 448 k-points): 16 s on 16 vCPUs (AMD EPYC)."]}}